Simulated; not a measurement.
{"material": "amorphous Ge₄₈Si₁₂Se₄₀", "nominal_atomic_percent": {"Ge": 48.0, "Se": 40.0, "Si": 12.0}, "how_its_cells_were_made": "A learned potential (a NEP) cooled 6 melts of about 100 atoms (starting temperature 1200 K) at 0.7 K/ps, under 0.3 GPa, and another, PET-MAD, annealed them. VASP, in r²SCAN+rVV10 without spin, then relaxed each glass's atoms and volume at 0 K. The melts were cooled under a load, which was chosen to bring six trial glasses near their measured densities. So fast a quench leaves more disorder than a real glass has, and the composition may really crystallise or unmix.", "cell": "Number 3 of 6. One cell's values scatter about the glass's.", "atoms_in_the_cell": {"Ge": 48, "Se": 40, "Si": 12}, "structure": {"method": "A learned potential's quench, last relaxed in r²SCAN+rVV10 by our DFT code.", "cubic_cell_side_angstrom": 13.679, "positions_angstrom": {"Ge": [[1.03, 0.68, 3.24], [2.86, 13.6, 13.45], [0.86, 2.59, 1.68], [3.3, 12.97, 8.88], [9.73, 11.43, 12.38], [6.39, 6.96, 9.11], [8.54, 3.76, 9.43], [5.15, 1.26, 3.33], [6.65, 10.68, 10.37], [11.37, 0.71, 0.09], [2.01, 2.51, 10.4], [7.11, 4.42, 3.1], [2.6, 13.14, 6.4], [1.04, 0.93, 12.0], [10.36, 5.63, 5.95], [0.25, 6.57, 8.59], [8.25, 8.68, 0.63], [8.72, 7.54, 12.13], [2.9, 5.82, 2.14], [6.65, 6.69, 3.88], [8.65, 7.31, 2.62], [7.79, 7.87, 7.23], [8.98, 2.91, 3.8], [5.38, 1.98, 11.97], [4.51, 1.59, 0.63], [7.37, 12.13, 12.25], [2.23, 5.22, 6.12], [6.58, 8.29, 11.12], [3.71, 11.12, 2.72], [12.62, 0.68, 8.21], [8.94, 4.15, 13.65], [1.77, 12.57, 1.72], [5.06, 2.7, 7.77], [13.2, 2.25, 13.38], [6.23, 4.5, 9.09], [11.72, 12.51, 1.66], [9.08, 1.69, 0.29], [4.19, 1.51, 9.8], [2.85, 2.81, 6.53], [7.55, 0.9, 12.16], [9.36, 5.15, 11.43], [7.1, 1.5, 6.77], [0.01, 7.49, 4.96], [9.81, 1.67, 5.94], [2.93, 1.18, 4.66], [13.46, 13.27, 10.39], [9.9, 9.41, 11.0], [10.09, 5.57, 1.62]], "Se": [[10.21, 3.6, 7.62], [5.53, 8.56, 6.1], [10.55, 7.01, 8.13], [13.49, 5.33, 6.36], [0.86, 2.47, 8.22], [5.58, 4.35, 11.41], [11.77, 5.21, 10.96], [0.15, 12.59, 6.49], [3.4, 9.49, 9.03], [7.81, 5.78, 5.96], [3.43, 11.0, 5.3], [10.84, 10.57, 6.72], [2.53, 7.09, 4.7], [1.48, 11.69, 9.85], [0.48, 4.81, 2.66], [2.84, 3.37, 0.58], [5.58, 13.5, 5.87], [12.34, 2.23, 5.38], [13.63, 11.13, 1.26], [0.27, 8.79, 7.24], [10.02, 10.88, 1.02], [1.69, 7.36, 0.56], [5.13, 3.55, 4.15], [11.15, 12.64, 3.97], [8.23, 1.02, 2.42], [12.18, 9.46, 10.17], [7.66, 11.13, 5.21], [1.56, 4.75, 11.22], [11.76, 7.18, 0.95], [2.92, 6.11, 8.32], [8.67, 10.36, 9.14], [5.76, 12.25, 2.1], [11.06, 3.87, 2.96], [4.52, 8.81, 2.44], [10.86, 1.37, 10.52], [6.68, 4.47, 0.72], [10.26, 8.38, 4.13], [7.63, 0.02, 8.64], [3.77, 11.58, 12.47], [4.74, 7.79, 12.54]], "Si": [[9.08, 9.4, 5.8], [5.69, 11.28, 0.04], [5.81, 8.98, 0.52], [4.49, 7.81, 8.03], [12.92, 0.18, 4.71], [11.77, 8.94, 7.99], [13.31, 4.47, 12.47], [13.63, 5.95, 0.64], [5.63, 11.09, 6.38], [8.59, 1.45, 10.12], [11.41, 13.1, 11.75], [4.96, 11.19, 8.69]]}}, "density": {"method": "The volume that VASP's r²SCAN+rVV10 gave after the learned potential's quench.", "known_error": "It was about 4% under the measured density in 32 chalcogenide glasses and films.", "g_per_cm3": 4.53}, "thermal_conductivity": {"method": "Calculated by the harmonic theory of Allen and Feldman, in r²SCAN+rVV10 without spin, by our plane-wave PAW DFT code. That relaxed the cell's atoms again at its volume, to 0.003 eV/Å, and found its force constants by perturbation theory, at 300 eV and Γ. They were interpolated to 4×4×4 wavevectors, with the long-ranged forces of the Born charges. A mode's diffusivity sums its couplings to the others by the heat flux, and we gave that sum's delta function a Gaussian's standard deviation of 0.49 meV, which is four spacings of the lower half of the modes. The modes have Bose–Einstein statistics, and the structure is frozen at every temperature. Anharmonicity, the long free paths of sound waves, any electrons' heat and a film's interfaces are left out.", "known_error": "It usually reads low, and it failed its check on changes. For about 35 chalcogenide glasses and films at room temperature, it gave a median of about 0.75 of the measured value, and 0.6 to 1.15 for eight in ten. Most bulk selenides read about 0.7, as did Ge₂Sb₂Te₅, the best-measured film, while one laboratory's films and two Te-rich glasses mostly read high. It followed the changes among bulk Ge–Ga–Se glasses, but among like tellurides it did worse than assuming none. Other temperatures are unchecked, and many such glasses soften or crystallise below 600 K.", "at_300_k_w_per_m_k": 0.238, "along_x_y_and_z_at_300_k_w_per_m_k": [0.242, 0.217, 0.255], "by_temperature_w_per_m_k": {"100 K": 0.204, "150 K": 0.223, "200 K": 0.231, "250 K": 0.235, "300 K": 0.238, "400 K": 0.24, "500 K": 0.241, "600 K": 0.242}}, "dielectric_response": {"method": "Perturbation theory in r²SCAN+rVV10 by our DFT code, on one shifted k-point, with the ions' part from the harmonic modes at Γ. One soft mode can dominate that part in a cell.", "known_error": "These weren't checked against measurements, and defect levels in a quenched cell's gap can inflate them. In 99 chalcogenide cells the electronic constant was a median 6% above that of a method in VASP, and the static one 9%. In this cell, the program warned that the k-points may be too few for this response.", "electronic_dielectric_constant": 14.8, "static_dielectric_constant": 24.8, "mean_born_charges_e": {"Ge": 1.15, "Se": -1.9, "Si": 1.74}}, "run_times": ["r²SCAN+rVV10 relaxation, perturbation theory with a field and Allen–Feldman sums in our DFT code (100 atoms): 709 s on 16 vCPUs (AMD EPYC)."]}